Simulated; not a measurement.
{"formula": "Sc(NH3)2Cl3", "space_group": "P-1", "property": "electric field gradients and quadrupole couplings", "method": {"name": "r²SCAN+rVV10", "program": "dft", "known_error": "In our tests on 74 crystals, 83 quadrupole couplings of various elements lay typically 10% from the measured ones, and within 25% four times in five, though small ones can be far off."}, "notes": ["The gradients are for atoms at rest. Vzz is the tensor's principal value of largest size. A coupling is the size of eQVzz/h, for the isotope's tabulated quadrupole moment Q (Stone, IAEA, INDC(NDS)-0833, 2021). A site's number counts its element's sites in the structure's order.", "Our tests had no ²H, and no ¹⁴N in a molecule. Where water or a CH₃, NH₃ or NH₄ group turns, a measured coupling is an average, and can be far smaller.", "The remaining notes are on the crystal's structure and ground state.", "In a crystal of molecules, the gap in r²SCAN+rVV10 was typically 35 to 45% narrower than by G₀W₀ in our tests."], "structure": {"cell": {"a": 6.833, "b": 9.517, "c": 10.744, "alpha": 105.27, "beta": 91.35, "gamma": 109.06}, "sites": [["Sc", "2i", 0.1638, 0.2897, 0.1904], ["Sc", "2i", 0.3186, 0.7214, 0.3027], ["N", "2i", 0.1639, 0.2984, 0.4044], ["N", "2i", 0.1908, 0.3175, 0.9874], ["N", "2i", 0.3615, 0.0989, 0.6506], ["N", "2i", 0.3839, 0.1554, 0.1665], ["H", "2i", 0.0171, 0.2836, 0.4305], ["H", "2i", 0.0645, 0.2439, 0.9228], ["H", "2i", 0.2082, 0.2139, 0.4249], ["H", "2i", 0.2042, 0.4273, 0.9865], ["H", "2i", 0.2588, 0.4018, 0.4651], ["H", "2i", 0.2468, 0.1463, 0.6651], ["H", "2i", 0.3196, 0.2985, 0.9508], ["H", "2i", 0.3115, 0.0381, 0.1409], ["H", "2i", 0.3358, 0.026, 0.7078], ["H", "2i", 0.3269, 0.03, 0.5568], ["H", "2i", 0.4792, 0.1849, 0.251], ["H", "2i", 0.4805, 0.1777, 0.0976], ["Cl", "2i", 0.0126, 0.5124, 0.7586], ["Cl", "2i", 0.1371, 0.9074, 0.3429], ["Cl", "2i", 0.1473, 0.9305, 0.8711], ["Cl", "2i", 0.3385, 0.7195, 0.5313], ["Cl", "2i", 0.3367, 0.7275, 0.0762], ["Cl", "2i", 0.4984, 0.479, 0.7441]], "relaxed_in": "r²SCAN+rVV10", "starting_structure": "a measured one from the Crystallography Open Database"}, "values": {"sites": {"Sc1": {"Vzz_1e21_V_per_m2": -1.8, "asymmetry": 0.42, "isotope": "45Sc", "quadrupole_coupling_size_MHz": 9.6, "highest_NQR_line_MHz": 2.02}, "Sc2": {"Vzz_1e21_V_per_m2": 1.36, "asymmetry": 0.07, "isotope": "45Sc", "quadrupole_coupling_size_MHz": 7.25, "highest_NQR_line_MHz": 1.55}, "N1": {"Vzz_1e21_V_per_m2": -5.87, "asymmetry": 0.07, "isotope": "14N", "quadrupole_coupling_size_MHz": 2.9, "highest_NQR_line_MHz": 2.23}, "N2": {"Vzz_1e21_V_per_m2": -5.78, "asymmetry": 0.03, "isotope": "14N", "quadrupole_coupling_size_MHz": 2.86, "highest_NQR_line_MHz": 2.16}, "N3": {"Vzz_1e21_V_per_m2": -5.59, "asymmetry": 0.08, "isotope": "14N", "quadrupole_coupling_size_MHz": 2.76, "highest_NQR_line_MHz": 2.12}, "N4": {"Vzz_1e21_V_per_m2": -5.6, "asymmetry": 0.02, "isotope": "14N", "quadrupole_coupling_size_MHz": 2.77, "highest_NQR_line_MHz": 2.09}, "H1": {"Vzz_1e21_V_per_m2": 3.32, "asymmetry": 0.08, "isotope": "2H", "quadrupole_coupling_size_MHz": 0.229, "highest_NQR_line_MHz": 0.177}, "H2": {"Vzz_1e21_V_per_m2": 3.5, "asymmetry": 0.07, "isotope": "2H", "quadrupole_coupling_size_MHz": 0.242, "highest_NQR_line_MHz": 0.186}, "H3": {"Vzz_1e21_V_per_m2": 3.52, "asymmetry": 0.07, "isotope": "2H", "quadrupole_coupling_size_MHz": 0.243, "highest_NQR_line_MHz": 0.187}, "H4": {"Vzz_1e21_V_per_m2": 3.38, "asymmetry": 0.08, "isotope": "2H", "quadrupole_coupling_size_MHz": 0.233, "highest_NQR_line_MHz": 0.18}, "H5": {"Vzz_1e21_V_per_m2": 3.46, "asymmetry": 0.08, "isotope": "2H", "quadrupole_coupling_size_MHz": 0.239, "highest_NQR_line_MHz": 0.184}, "H6": {"Vzz_1e21_V_per_m2": 3.42, "asymmetry": 0.08, "isotope": "2H", "quadrupole_coupling_size_MHz": 0.236, "highest_NQR_line_MHz": 0.182}, "H7": {"Vzz_1e21_V_per_m2": 3.34, "asymmetry": 0.07, "isotope": "2H", "quadrupole_coupling_size_MHz": 0.231, "highest_NQR_line_MHz": 0.177}, "H8": {"Vzz_1e21_V_per_m2": 3.48, "asymmetry": 0.07, "isotope": "2H", "quadrupole_coupling_size_MHz": 0.24, "highest_NQR_line_MHz": 0.184}, "H9": {"Vzz_1e21_V_per_m2": 3.39, "asymmetry": 0.07, "isotope": "2H", "quadrupole_coupling_size_MHz": 0.234, "highest_NQR_line_MHz": 0.18}, "H10": {"Vzz_1e21_V_per_m2": 3.37, "asymmetry": 0.07, "isotope": "2H", "quadrupole_coupling_size_MHz": 0.233, "highest_NQR_line_MHz": 0.179}, "H11": {"Vzz_1e21_V_per_m2": 3.35, "asymmetry": 0.07, "isotope": "2H", "quadrupole_coupling_size_MHz": 0.231, "highest_NQR_line_MHz": 0.178}, "H12": {"Vzz_1e21_V_per_m2": 3.36, "asymmetry": 0.07, "isotope": "2H", "quadrupole_coupling_size_MHz": 0.232, "highest_NQR_line_MHz": 0.178}, "Cl1": {"Vzz_1e21_V_per_m2": -4.74, "asymmetry": 0.31, "Vzz_axis": "along c", "isotope": "35Cl", "quadrupole_coupling_size_MHz": 9.37, "highest_NQR_line_MHz": 4.76}, "Cl2": {"Vzz_1e21_V_per_m2": 3.78, "asymmetry": 0.77, "Vzz_axis": "towards a neighbouring Sc", "isotope": "35Cl", "quadrupole_coupling_size_MHz": 7.47, "highest_NQR_line_MHz": 4.09}, "Cl3": {"Vzz_1e21_V_per_m2": 3.64, "asymmetry": 0.23, "Vzz_axis": "towards a neighbouring Sc", "isotope": "35Cl", "quadrupole_coupling_size_MHz": 7.2, "highest_NQR_line_MHz": 3.63}, "Cl4": {"Vzz_1e21_V_per_m2": 4.39, "asymmetry": 0.2, "Vzz_axis": "towards a neighbouring Sc", "isotope": "35Cl", "quadrupole_coupling_size_MHz": 8.68, "highest_NQR_line_MHz": 4.37}, "Cl5": {"Vzz_1e21_V_per_m2": 4.17, "asymmetry": 0.1, "Vzz_axis": "towards a neighbouring Sc", "isotope": "35Cl", "quadrupole_coupling_size_MHz": 8.23, "highest_NQR_line_MHz": 4.12}, "Cl6": {"Vzz_1e21_V_per_m2": -5.18, "asymmetry": 0.34, "Vzz_axis": "along c", "isotope": "35Cl", "quadrupole_coupling_size_MHz": 10.2, "highest_NQR_line_MHz": 5.21}}}, "ground_state": {"method": "r²SCAN+rVV10", "program": "dft", "energy_above_hull_meV_per_atom": 0, "magnetic_order": "none"}, "notes_on_the_results": {"notes": ["By Löwdin's projections, Cl1's p orbital along the axis of Vzz holds 1.89 electrons, and the two across it 1.80 each on average; Cl4's p orbital along the axis of Vzz holds 1.80 electrons, and the two across it 1.90 each on average; Cl6's p orbital along the axis of Vzz holds 1.91 electrons, and the two across it 1.81 each on average. These counts move charge from anions to cations, so they compare only between sites with like neighbours, and to about 0.03 electron. In our tests an imbalance of under 0.2 electron followed the gradient poorly."]}, "run_times": {"this_property": ["r²SCAN+rVV10 single point with electric field gradients (48 atoms, 72 k-points): 23 s on 16 vCPUs (AMD EPYC).", "r²SCAN+rVV10 single point (48 atoms, 72 k-points): 34 s on 16 vCPUs (AMD EPYC).", "Together these used 15 vCPU-minutes."]}}